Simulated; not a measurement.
{"formula": "ScFe2CP", "space_group": "Cmcm", "property": "magnetic moments under pressure", "method": {"name": "r²SCAN, from cells of slightly less and more volume with the shape and atoms relaxed, at 0 K", "program": "dft", "known_error": "In our tests of r²SCAN on three strongly magnetic metals, the net moment's fall with pressure was within 12% of the measured one in two of them, but three times too small in YFe₂, and in 29 crystals whose d ln m/d ln V was 1 or more, another meta-GGA found no magnetic order in half, and typically differed by a factor of two in the rest."}, "notes": ["The remaining notes are on the crystal's structure and ground state.", "r²SCAN puts the magnetic metals Cr, Fe and Co too low in energy beside many of their compounds, so one that has been made can seem unstable, most of all where that element is among its competing phases.", "r²SCAN can give a metal moments that are too large, or that the real one lacks, and can choose the wrong order."], "values": {"log_moment_slope_with_log_volume": 2.5, "hydrostatic_bulk_modulus_GPa": 146}, "structure": {"cell": {"a": 3.389, "b": 10.692, "c": 6.67}, "sites": [["Sc", "4c", 0, 0.4654, 0.25], ["Fe", "8f", 0, 0.1642, 0.052], ["C", "4a", 0, 0, 0], ["P", "4c", 0, 0.738, 0.25]], "relaxed_in": "r²SCAN", "starting_structure": "a calculated one from the Alexandria database"}, "ground_state": {"method": "r²SCAN", "program": "dft", "energy_above_hull_meV_per_atom": 72, "magnetic_order": "antiferromagnetic"}, "notes_on_the_results": {"notes": ["With 2% less and more volume (steps of 0.02 in ln V), and the shape and atoms relaxed, in the same magnetic order, the pressure changes by +3.05 and −2.80 GPa, which is a bulk modulus of 146 GPa. Each 1% of volume changes a by 0.30%, b by 0.35% and c by 0.34%.", "The integral of the spin density's size, which is 0.89 μB per atom, changes by −5.18% when squeezed and by +4.81% when stretched, so d ln m/d ln V is 2.50."]}, "run_times": {"this_property": ["r²SCAN relaxation in a fixed cell, 6 runs (20 atoms, 384 k-points, spin-polarised): from 47 s (2 steps) to 92 s (5 steps) on 16 vCPUs (AMD EPYC), summing to 6.8 min."]}}